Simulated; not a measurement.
{"formula": "CaPuBr6", "space_group": "R-3", "property": "refractive index and optical absorption", "method": {"name": "r²SCAN+rVV10 by independent particles, moved to HSE06's gap, without excitons, local fields, phonons or spin–orbit coupling", "program": "dft", "known_error": "We have no test on magnets, and in our tests on 54 other crystals with direct gaps over 1.2 eV, it missed the refractive index measured below the gap by 3% on average."}, "notes": ["Spin–orbit coupling, which is left out, splits a partly filled f shell, and may change the gap and this spectrum markedly.", "The onsets share the error of HSE06's gap. We have no test on such magnets, and in our tests on four magnetic dioxides of actinides HSE06 missed the measured gap by 0.3 eV on average.", "The remaining notes are on the crystal's structure and ground state.", "A partly filled 5f shell has several states in r²SCAN, and a calculation can end in one that is up to 0.1 eV per atom above the lowest, with another gap and another ranking of the magnetic orders.", "r²SCAN puts the filled 5f levels of plutonium too high and the empty ones too low, so the real gap may be much wider than r²SCAN's, as it was by 1.5 to 2 eV in our tests of three dioxides.", "r²SCAN+rVV10 can choose the wrong magnetic order, or give one to a crystal that really has none."], "caution": "Some of these results are doubtful; see the notes after them.", "values": {"refractive_index_at_long_wavelengths": 2.0, "electronic_permittivity": 3.99, "refractive_index_at_589_nm": 2.27, "refractive_index_at_589_nm_by_polarisation": {"across c": 2.19, "along c": 2.42}, "birefringence_at_long_wavelengths": 0.058, "birefringence_at_589_nm": 0.23, "abbe_number": null, "onset_of_direct_absorption_at_1_per_μm_eV": 2.08, "onset_above_band_gap_eV": 0.05, "onset_of_direct_absorption_at_10_per_μm_eV": 2.64, "direct_absorption_at_589_nm_per_μm": 2.1, "efficiency_of_an_ideal_solar_cell_0.5_μm_thick_by_direct_absorption_percent": 20.2}, "structure": {"cell": {"a": 6.828, "c": 19.542}, "sites": [["Ca", "3a", 0, 0, 0], ["Pu", "3b", 0, 0, 0.5], ["Br", "18f", -0.0163, 0.3187, 0.5829]], "relaxed_in": "r²SCAN+rVV10", "starting_structure": "a calculated one from the Alexandria database"}, "ground_state": {"method": "r²SCAN+rVV10", "program": "dft", "energy_above_hull_meV_per_atom": 21, "magnetic_order": "ferromagnetic", "kind_of_order_is_decided_in_this_method": false}, "notes_on_the_results": {"notes": ["Every transition is moved up by 1.09 eV, which makes the least direct gap 2.06 eV, as in HSE06. The band gap in HSE06 is 2.02 eV, and without phonons nothing is absorbed between the two.", "The transition across r²SCAN+rVV10's least direct gap, at Γ, is forbidden or nearly so: its Kane energy 2|p|²/m is under 0.01 eV. No transition at that point up to 3.0 eV higher has a mean Kane energy of 1 eV.", "The polarisations' onsets lie close together: their spread, from where one reaches 1 per μm to where all do, is 0.05 eV.", "Up to 9 eV, the mean ε₂, smoothed by 0.1 eV, has 6 peaks, of which the lowest in energy and the most prominent are 1.9 at 2.8 eV, 1.9 at 4.9 eV, 2.9 at 6.1 eV and 3.9 at 7.4 eV.", "Light of 589 nm lies above the direct gap, so the index there is the real part of a complex one, which we haven't tested and which can change fast with the wavelength. The mean index rises by 0.1096 from 656 to 486 nm, for an Abbe number of 11.6, which doesn't count, since the crystal absorbs at or near those wavelengths.", "Sunlight (AM1.5G) offers 14.1 mA/cm² above the band gap of 2.02 eV, of which a film 500 nm thick on a mirror, with no reflection at its front, absorbs 12.7. With only the radiative loss of a perfect absorber with that gap, a film's efficiency would be 20.2%. That is as uncertain as the absorption near the edge.", "The shift exceeds the gap that it corrects, so the strength of the absorption near the edge is uncertain. Where that absorption is strong, the index is uncertain too, even at long wavelengths. In a magnet one shift for all transitions is crude, and those within an ion's own shell, which colour many such crystals, are missing. With Pu, spin–orbit coupling could lower the edge by anything from almost nothing to about 1.2 eV, and no value from this spectrum is corrected for that. If p, d or f levels of Pu form a band edge, spin–orbit coupling mixes them, which can brighten a weak or forbidden transition, though not one that parity forbids. r²SCAN+rVV10 misplaces the f levels of Pu, so the transitions from or to them are unreliable.", "The remaining notes are on the crystal's structure and ground state.", "The ground state's moments on plutonium are the spins alone, without the orbital moments that spin–orbit coupling brings. The real moments on plutonium, and their order, may be quite different, or they may vanish.", "The magnetic order is undecided, since the lowest states are too close to rank with confidence.", "The gap depends on the order: in r²SCAN+rVV10 and on the same k-points, another state, with opposed spins and no net moment, has a gap that is 0.11 eV wider."]}, "run_times": {"this_property": ["HSE06 single point with band energies, 2 runs (8 atoms, 3×3×3 k-mesh, bands at 3 k-points, spin-polarised): 2.0 to 3.8 min each on 16 vCPUs (Intel Xeon).", "PBEsol+U single point, 2 runs (8 atoms, 16 k-points, spin-polarised): 21 to 52 s each on 4 vCPUs (Intel Xeon).", "PBEsol+U search for the lowest filling of the orbitals (8 atoms, 16 k-points, spin-polarised, light settings): 2.5 min on 4 vCPUs (Intel Xeon).", "r²SCAN+rVV10 single point with independent-particle optics, 2 runs (8 atoms, 200 k-points, spin-polarised): 40 s (1 k-point for the optics, 31 empty bands) and 2.9 min (63 empty bands, k·p interpolation between the k-points) on 16 vCPUs (Intel Xeon).", "Together these used 2.7 vCPU-hours."]}}